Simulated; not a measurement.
{"formula": "AgTaWO6", "space_group": "R3", "property": "dielectric response", "method": {"name": "r²SCAN perturbation theory, at 0 K", "program": "dft", "known_error": "In our tests against measurements, in r²SCAN, electronic permittivities over 5, in transition metals' compounds, were typically 16% too high (12 crystals), and static ones over 40 were from 6 to 130% too high, the largest worst (8, mostly measured at room temperature)."}, "notes": ["The indices and the reflectance, at normal incidence, hold well below the gap and above the vibrations, and the polarisability is by Clausius and Mossotti's relation. A single permittivity is a mean over directions, and the single index and the reflectance follow from the mean electronic permittivity. The principal indices are listed lowest first, and the birefringence is their spread.", "Tensors have x along a and y in the plane of a and b, and a Born tensor is that of the atom at its site's listed position, with a row for each direction of the field. An element's sites are numbered in the structure's order.", "The listed frequencies are harmonic, at Γ and transverse, with each degenerate set given once. Stability away from Γ wasn't calculated.", "The static permittivity is for a cell that keeps its shape, so it leaves out any part from a piezoelectric strain.", "The values leave out spin–orbit coupling.", "The remaining notes are on the crystal's structure and ground state.", "r²SCAN puts Cu's and Ag's filled d levels too high, so such a compound's gap is typically 0.8 to 1.5 eV too narrow, and can close.", "With spin–orbit coupling a gap in r²SCAN is usually too narrow, so it needn't be nearer the real one than the gap without."], "values": {"static_permittivity": 59.2, "electronic_permittivity": 5.71, "ionic_permittivity": 53.5, "refractive_index": 2.39, "principal_refractive_indices": [2.327, 2.422, 2.422], "birefringence": 0.095, "reflectance_below_the_gap": 0.168, "electronic_polarisability_Å3_per_formula_unit": 16.9, "static_permittivity_tensor": [[71.0, 0, 0], [0, 71.0, 0], [0, 0, 35.7]], "electronic_permittivity_tensor": [[5.86, 0, 0], [0, 5.86, 0], [0, 0, 5.41]], "born_charges_e": [{"site": "Ag", "mean": 1.38, "tensor": [[1.42, 0, 0], [0, 1.42, 0], [0, 0, 1.29]]}, {"site": "Ta", "mean": 8.47, "tensor": [[8.74, -0.73, 0], [0.73, 8.74, 0], [0, 0, 7.93]]}, {"site": "W", "mean": 8.97, "tensor": [[9.32, 0.77, 0], [-0.77, 9.32, 0], [0, 0, 8.28]]}, {"site": "O1", "mean": -3.06, "tensor": [[-3.89, -1.7, 1.86], [-1.67, -2.26, 1.14], [1.83, 1.1, -3.02]]}, {"site": "O2", "mean": -3.22, "tensor": [[-4.16, 1.44, -2.22], [1.43, -2.68, 1.29], [-2.02, 1.15, -2.82]]}], "infrared_active_frequencies_cm-1": [63, 83, 104, 158, 193, 209, 240, 246, 274, 289, 423, 433, 574, 630, 681, 998], "permittivity_that_each_adds": [16.9, 0.0, 0.53, 1.48, 18.4, 6.31, 3.02, 1.01, 1.8, 0.2, 0.02, 0.03, 2.52, 1.07, 0.23, 0.0], "other_optical_frequencies_cm-1": [], "highest_polar_longitudinal_frequency_cm-1": 998}, "structure": {"cell": {"a": 5.444, "c": 13.562}, "sites": [["Ag", "3a", 0, 0, 0], ["Ta", "3a", 0, 0, 0.2574], ["W", "3a", 0, 0, 0.7561], ["O", "9b", 0.0035, 0.462, 0.4923], ["O", "9b", 0.1174, 0.777, 0.329]], "relaxed_in": "r²SCAN", "starting_structure": "a calculated one, made by putting other elements into a structure from the Materials Project or the Crystallography Open Database and relaxing it with the learned potential PET-OMat"}, "ground_state": {"method": "r²SCAN", "program": "dft", "energy_above_hull_meV_per_atom": 26, "magnetic_order": "none"}, "notes_on_the_results": {"notes": ["Of the 53.5 that the ions add to the mean permittivity, 18.4 comes from the vibration at 193 cm⁻¹ (kinetic energy 66% O, 19% Ta and 11% W), 16.9 from that at 63 cm⁻¹ (87% O) and 6.31 from that at 209 cm⁻¹ (67% O and 32% Ta). The polar vibrations' mean frequency, weighted by what each adds and taken over inverse squares, is 102 cm⁻¹.", "The lowest optical vibration's kinetic energy is 87% O, and the highest one's 100% O."]}, "run_times": {"this_property": ["r²SCAN DFPT Γ-point phonons, permittivity and Born charges with their ground state (9 atoms, 5×5×5 k-mesh, further k-points of its own for the field's response): 28 s on 16 vCPUs (AMD EPYC).", "r²SCAN DFPT Γ-point phonons with their ground state (9 atoms, 8×8×8 k-mesh): 46 s on 16 vCPUs (AMD EPYC).", "Together these used 20 vCPU-minutes."]}}